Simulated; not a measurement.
{"formula": "C4H6CdClN2O4P", "space_group": "P-1", "property": "relaxed structure and formation energy", "method": {"name": "r²SCAN+rVV10", "program": "dft", "known_error": "On molecular and organic crystals with hydrogen in our tests, none with a Hubbard U, it put 14 formation energies 0.1 eV per atom below their measured enthalpies, and made volumes 5% too small, on average. Its competing phases and elements may have used any of our builds. Put on one zero, their energies agreed within 0.13 meV per atom in nine of ten, but about one magnetic run in fifty ended in another state."}, "notes": ["The hull is built from a list of measured and predicted phases of these elements, in the same method. Most of those were relaxed by a learned potential and then loosely by DFT, which in a few left the potential's cell as it was.", "The formation energy leaves out zero-point energy, which matters with so much hydrogen.", "An organic compound can lie far above the hull and still keep, since its bonds change only over high barriers.", "The groups are judged by their atoms' distances, and leave out bonds to metals.", "A label such as C1 counts that element's sites, in the structure's order.", "Our list of phases has no other structure of this formula, so none was compared.", "The gap in r²SCAN+rVV10 is typically 20 to 30% too narrow, by our tests."], "values": {"formation_energy_eV_per_atom": -0.771, "energy_above_hull_meV_per_atom": 207, "cohesive_energy_eV_per_atom": 4.56, "band_gap_eV": 3.18, "gap_is_direct": false, "least_direct_gap_eV": 3.22, "density_g_per_cm3": 2.65, "volume_Å3_per_atom": 10.73, "magnetic_order": "none", "covalent_groups_of_non_metals_per_formula_unit": {"C4H4N2O3P": 1, "H2O": 1}, "dimensions_of_bonding": 2, "is_polar": false, "nearest_neighbours_Å": {"O–H": 0.98, "C–H": 1.08, "C–N": 1.33, "P–O": 1.51, "Cd–O": 2.29, "H–Cl": 2.59}, "neighbours": {"Cd": "2 O at 2.29 and 2.30 Å, 2 N at 2.38 Å and 2 Cl at 2.64 and 2.65 Å [CdO₂N₂Cl₂ octahedron, angles 76 to 104°]", "C1, C2 and C4": "1 H at 1.08 Å, 1 N at 1.33 to 1.34 Å and 1 C at 1.39 Å (N–C–C 121°)", "C3": "1 N at 1.34 Å, 1 C at 1.39 Å (N–C–C 120°) and 1 P at 1.82 Å", "P": "3 O (1 at 1.51, 1 at 1.52 and 1 at 1.56 Å) and 1 C at 1.82 Å", "O1": "2 H at 0.98 Å (107° apart)", "O2 and O3": "1 P at 1.51 to 1.52 Å and 1 Cd at 2.29 to 2.30 Å (P–O–Cd 121 to 133°)", "O4": "1 H at 1.03 Å and 1 P at 1.56 Å", "N1 and N2": "2 C at 1.33 to 1.34 Å (118° apart) and 1 Cd at 2.38 Å", "H1 and H2": "1 O at 0.98 Å, facing 1 O at 1.77 to 1.80 Å (O–H···O 169°)", "H3, H4 and H6": "1 C at 1.08 Å", "H5": "1 O at 1.03 Å, facing 1 O at 1.49 Å (O–H···O 175°)", "Cl": "3 H (1 at 2.59, 1 at 2.62 and 1 at 2.63 Å) (bonded to other atoms) and 2 Cd at 2.64 and 2.65 Å (Cd–Cl–Cd 99°)"}, "lowest_mixture_of_other_formulas": [{"formula": "NH4Cl", "space_group": "P-43m", "share_of_atoms": 0.286, "formation_energy_eV_per_atom": -0.706, "structure_is_from": "the Materials Project"}, {"formula": "(NH4)2HPO4", "space_group": "P2_1/c", "share_of_atoms": 0.222, "formation_energy_eV_per_atom": -1.097, "structure_is_from": "the Materials Project"}, {"formula": "C", "share_of_atoms": 0.207}, {"formula": "Cd2P2O7", "space_group": "P-1", "share_of_atoms": 0.131, "formation_energy_eV_per_atom": -2.173, "structure_is_from": "the Materials Project"}, {"formula": "Cd5(PO4)3Cl", "space_group": "P6_3/m", "share_of_atoms": 0.104, "formation_energy_eV_per_atom": -2.058, "structure_is_from": "the Materials Project"}, {"formula": "N2", "space_group": "P4_2/mnm", "share_of_atoms": 0.03, "formation_energy_eV_per_atom": -0.047, "structure_is_from": "the Materials Project"}, {"formula": "CdCO3", "space_group": "R-3c", "share_of_atoms": 0.02, "formation_energy_eV_per_atom": -1.547, "structure_is_from": "the Materials Project"}], "energy_above_that_mixture_meV_per_atom": 207}, "measured": ["The calculation began from the structure of COD 7017608 (Ma et al., Dalton Transactions, 2011, doi:10.1039/c1dt11250c).", "Measured: volume 11.24 Å³/atom (293 K, diffraction)."], "structure": {"cell": {"a": 5.633, "b": 6.894, "c": 11.432, "alpha": 78.14, "beta": 76.51, "gamma": 72.62}, "sites": [["Cd", "2i", 0.0014, 0.4657, 0.1793], ["C", "2i", 0.3172, 0.0641, 0.74], ["C", "2i", 0.3094, 0.9882, 0.1395], ["C", "2i", 0.4823, 0.1131, 0.2611], ["C", "2i", 0.4923, 0.1885, 0.8599], ["P", "2i", 0.4611, 0.3178, 0.3444], ["O", "2i", 0.0825, 0.7863, 0.4516], ["O", "2i", 0.2759, 0.6617, 0.6649], ["O", "2i", 0.2666, 0.5023, 0.2945], ["O", "2i", 0.3668, 0.2422, 0.4807], ["N", "2i", 0.3049, 0.2139, 0.8004], ["N", "2i", 0.2977, 0.1383, 0.1993], ["H", "2i", 0.1675, 0.7499, 0.5218], ["H", "2i", 0.1675, 0.6799, 0.3992], ["H", "2i", 0.1606, 0.0109, 0.0888], ["H", "2i", 0.164, 0.0817, 0.6932], ["H", "2i", 0.1815, 0.2329, 0.5036], ["H", "2i", 0.483, 0.3096, 0.9093], ["Cl", "2i", 0.1919, 0.6619, 0.9723]], "relaxed_in": "r²SCAN+rVV10", "before_relaxation": {"source": "a measured one from the Crystallography Open Database", "space_group": "P-1", "cell": {"a": 5.691, "b": 7.042, "c": 11.57, "alpha": 79.5, "beta": 77.9, "gamma": 71.68}, "sites": [["Cd", "2i", 0.0037, 0.4665, 0.1764], ["C", "2i", 0.3134, 0.0624, 0.743], ["C", "2i", 0.3132, 0.9903, 0.1381], ["C", "2i", 0.4924, 0.1154, 0.2551], ["C", "2i", 0.4931, 0.1865, 0.8591], ["P", "2i", 0.4748, 0.3214, 0.3351], ["O", "2i", 0.0555, 0.7726, 0.4599], ["O", "2i", 0.2662, 0.6575, 0.6783], ["O", "2i", 0.2697, 0.4983, 0.2912], ["O", "2i", 0.401, 0.2472, 0.4684], ["N", "2i", 0.305, 0.2135, 0.8003], ["N", "2i", 0.3058, 0.143, 0.1936], ["H", "2i", 0.1, 0.797, 0.521], ["H", "2i", 0.13, 0.676, 0.418], ["H", "2i", 0.1846, 0.0035, 0.0964], ["H", "2i", 0.1853, 0.077, 0.7007], ["H", "2i", 0.271, 0.248, 0.495], ["H", "2i", 0.4939, 0.2894, 0.8991], ["Cl", "2i", 0.1854, 0.6571, 0.9773]]}}, "notes_on_the_results": {"notes": ["DFT reaches this structure both by itself and after a learned potential has taken the relaxation's first steps. No distortion of lower symmetry was looked for, except any that an order of spins or orbitals brings, so the crystal may be unstable against one.", "Through its 2 O, 2 N and 2 Cl, Cd shares an edge with 1 Cd, and corners with 2 P. Through its 3 O, P shares corners with 2 Cd. That count leaves out C.", "The strongest bonds, judged by their lengths, form layers and separate H₂O groups, and the shortest contact between those is O–H at 1.49 Å. Between atoms other than H it is O–O at 2.52 Å.", "The formation energy is relative to hcp Cd, graphite, black P (measured enthalpies usually start from red P or else from white P, which lies higher), O₂ molecules, N₂ molecules, H₂ molecules and Cl₂ molecules.", "The relaxed crystal is itself among the listed phases, and the Materials Project or the COD lists a sample in its space group.", "No moments survive from a start with parallel spins.", "The band gap is indirect, from Γ to the zone-boundary point k = (0.5, 0.5, 0). The least direct gap lies at Γ. Here k is in the reciprocal axes of the conventional cell."]}, "run_times": {"relaxation_and_ground_state": ["The learned potential PET-MAD, first guess at the structure, which DFT may not use (38 atoms): 27 s on 4 vCPUs (AMD EPYC).", "r²SCAN+rVV10 single point, 2 runs (38 atoms, 24 k-points, spin-polarised): 14 to 15 s each on 16 vCPUs (AMD EPYC).", "r²SCAN+rVV10 relaxation, 4 runs (38 atoms): from 13 s (18 k-points, 5 steps) to 26 s (24 k-points, 12 steps) on 16 vCPUs (AMD EPYC), summing to 85 s.", "r²SCAN+rVV10 single point with band energies, 3 runs (38 atoms, 24 k-points): from 10 s (bands at 15 k-points) to 27 s (bands at 108 k-points) on 16 vCPUs (AMD EPYC), summing to 51 s.", "Together these used 46 vCPU-minutes."]}}